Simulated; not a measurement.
{"property": "adsorption energy", "adsorbate": "AlCl3", "adsorbate_name": "aluminium trichloride", "adsorbate_formula": "AlCl3", "surface": "bare wurtzite ZnO(10-10)", "series": ["Adsorption of the methylaluminium chlorides on bare wurtzite ZnO(10-10), changing the number of Cl", "Adsorption of compounds of Al on bare wurtzite ZnO(10-10), changing the ligands", "Adsorption of the compounds MCl3 on bare wurtzite ZnO(10-10), changing the central atom M", "Adsorption of AlCl3 on the bare nonpolar faces of hexagonal semiconductors, changing the compound", "Adsorption of AlCl3 on bare oxides, changing the oxide", "Adsorption of AlCl3 on wurtzite ZnO(10-10), changing how the surface is ended"], "definition": "The energy of the slab with one adsorbate, less those of the relaxed clean slab and the free adsorbate, so that a negative one means binding. It has no zero-point, thermal or spin–orbit term.", "method": "Plane-wave PAW DFT, with a dipole correction and Gaussian smearing of 0.01 eV, extrapolated to none. r²SCAN+rVV10 relaxed the slabs at a cutoff of 570 eV with the Γ point. rev-vdW-DF2, RPBE-D3, HSE06-D3 and ωB97M-V are self-consistent single points on those structures, at 510 eV (570 for ωB97M-V). D3 is the dftd3 library's, with zero damping for RPBE and Becke–Johnson damping for HSE06. The free adsorbate is in a box, at Γ. The DFT code's cutoffs are the middle of a smooth edge, and its single points have its search for lower electronic states. The slab's runs have no spin, and that with the adsorbate was tested for a magnetic state.", "slab": "The slab was cut from the bulk crystal, with 4 bilayers, of which the lowest 2 are held. Its back is bare and relaxed. Its cell has 64 Zn and 64 O, and one adsorbate on one side, which is 0.75 per nm².", "search": "The learned potential PET-MAD with D3 and another learned potential proposed poses from 208 starts and 48 further moves. DFT took a few steps in 10 trials, and went on to relax 2. The search was for the whole molecule, and didn't look for its reactions, whose products may lie much lower. Starts were put in contact, so a barrier may lie between the gas and a structure here.", "known_errors": "Against 25 measured energies of small molecules on bare MgO, TiO₂ and ZnO, r²SCAN+rVV10 passed our check. It missed them by 0.12 eV on average (20% of their mean), always binding too strongly, and changes between like cases by 0.08 eV (23%). The other methods' errors in the energies were 9% in rev-vdW-DF2, 17% in RPBE-D3, 24% in HSE06-D3 and 19% in ωB97M-V. None of those adsorbates had Al or Cl, so this case counts as unchecked. In 76 adsorptions of molecules on silicon and, less often, its oxide and nitride, mostly weak ones, the mean differences from our values corrected to CCSD(T) were 8% (0.05 eV) for r²SCAN+rVV10, 10% for rev-vdW-DF2, 12% for ωB97M-V, 15% for RPBE-D3 and 17% for HSE06-D3. In 70 random cases, two searches that were at least as thorough as this one differed by over 0.05 eV in five (by up to 1.2 eV, or about 50%), and in a sixth only one of them found a minimum with the molecule whole. So a lower structure is missed in a few per cent or more. In 25 cases, 1.3 to 2 times the area moved the energy by 0.02 eV on average (1%), and 0.19 at most. In 27 cases on nine crystalline faces, a slab half as thick again moved it by 0.01 eV on average (1%) and 0.08 at most, but on rutile TiO₂(110) the thickness moved it by up to 0.3 eV (12%).", "notes": ["The energies count from a single molecule, but its vapour can be largely dimers or larger clusters, from which it would bind less strongly."], "adsorption_energy_eV": {"r²SCAN+rVV10": -3.75, "rev-vdW-DF2": -3.31, "RPBE-D3": -3.39, "HSE06-D3": -3.89, "ωB97M-V": -3.87}, "agreement": "The 5 functionals agree on the sign. They span 0.58 eV, or 15% of r²SCAN+rVV10's value.", "the_same_from_half_of_Al2Cl6_eV": {"r²SCAN+rVV10": -3.03, "rev-vdW-DF2": -2.68, "RPBE-D3": -2.83, "HSE06-D3": -3.18, "ωB97M-V": -3.18}, "log10_of_the_desorption_rate_per_s": {"about": "Only an estimate, which takes the binding energy for the barrier. Its prefactor of 1e16 per second is assumed, and could be off by two or three powers of ten. Each 0.1 eV of error in the energy is about another, and r²SCAN+rVV10 mostly binds too strongly, so the true rate is probably higher, and may lie outside the range. A reaction may come first.", "150 °C": {"r²SCAN+rVV10": -29, "range_over_the_functionals": [-30, -23]}, "300 °C": {"r²SCAN+rVV10": -17, "range_over_the_functionals": [-18, -13]}}, "in_r²SCAN+rVV10": {"geometry": {"about": "A bond here is a distance within 0.4 Å of the sum of two covalent radii, or 0.3 Å with H.", "binding": "Its Al is bonded to 2 O of the surface; 2 of its Cl are each bonded to 1 Zn of the surface.", "bonds_to_the_surface": {"adsorbate Al (which had bonds to 3 Cl) to surface O (which had bonds to 3 Zn)": {"ang": [1.87, 1.87], "bond_index_ICOBI": [0.52, 0.52]}, "adsorbate Cl (which had bonds to 1 Al) to surface Zn (which had bonds to 3 O)": {"ang": [2.35, 2.36], "bond_index_ICOBI": [0.23, 0.23]}}, "height_of_its_lowest_Al_over_the_outermost_O_ang": 1.15, "its_most_changed_bonds_free_and_adsorbed_ang": {"Al–Cl": [[2.066, 2.336], [2.066, 2.335], [2.066, 2.227]]}, "angles_free_and_adsorbed_deg": {"at its bonded Al": [[120.0, 120.0, 120.0], [85.2, 111.6, 113.6]]}, "largest_move_in_the_slab_but_for_H_ang": {"Zn": 0.65}, "shortest_distance_to_its_periodic_images_ang": 7.11}, "parts_of_the_energy_eV": {"straining_the_slab": 1.99, "straining_the_adsorbate": 2.49, "joining_the_two_in_those_shapes": -8.23}, "rVV10's_term_within_the_whole_eV": -0.45, "bader_charges_e": {"net_on_the_adsorbate's_atoms": 0.27, "at_its_closest_bonds_before_and_after": {"adsorbate Al (which had bonds to 3 Cl)": [2.44, 2.52], "surface O (which had bonds to 3 Zn)": [-1.25, -1.43], "adsorbate Cl (which had bonds to 1 Al)": [-0.81, -0.74], "surface Zn (which had bonds to 3 O)": [1.25, 1.27]}}, "dipole_of_the_free_adsorbate_debye": 0.0, "shift_of_the_vacuum_level_on_adsorption_eV": 0.4, "vibrations": {"about": "Harmonic and unscaled. The slab is fixed but for atoms bonded to the adsorbate (unless 6.5 or more times as heavy as their partner), so some modes are partly the slab's. The zero-point change is with all of it fixed. The adsorbed list has only modes with over 12% of their kinetic energy on the adsorbate, so it may lack the Al–O stretching against the surface, in which mostly the slab's lighter atom moves. Modes against the surface are rough, and those under 100 cm⁻¹ aren't listed.", "free_per_cm": [626, 624, 385, 200, 146, 145], "adsorbed_per_cm": [546, 475, 414, 370, 307, 274, 258, 229, 217, 209, 200, 185, 178, 162, 147, 134, 128], "change_of_zero_point_energy_on_adsorption_eV": 0.04}, "other_relaxed_structures": [{"binding": "Its Al is bonded to 1 O of the surface; 2 of its Cl are each bonded to 1 Zn of the surface.", "closest_bonds": ["adsorbate Al (which had bonds to 3 Cl) to surface O (which had bonds to 3 Zn), 1.76 Å", "adsorbate Cl (which had bonds to 1 Al) to surface Zn (which had bonds to 3 O), 2.46 Å"], "energy_from_the_same_zero_eV": -3.38}], "structure": {"about": "In Å, from the slab's nearest atom, with z along the outward normal.", "cell_ang": [[12.903, 0.0, 0.0], [0.0, 10.392, 0.0], [0.0, 0.0, 30.0]], "adsorbate": ["Al -1.32 0.44 1.24", "Cl 0.26 1.92 2.13", "Cl -1.27 -1.54 2.26", "Cl -2.90 1.91 2.14"], "nearest_atoms_of_the_slab": ["O 0.00 0.00 0.00", "O -2.67 -0.01 0.02", "Zn 0.27 3.24 0.19", "Zn -2.94 3.24 0.19", "Zn -1.34 0.73 -1.32", "Zn 0.19 -1.93 -0.05", "Zn -2.87 -1.93 -0.11", "O -1.34 2.57 -0.81", "O -1.33 -2.72 -0.90", "O 1.85 2.53 -0.80", "O -4.52 2.53 -0.79", "Zn 1.82 0.59 -0.64", "Zn -4.50 0.59 -0.63", "O 0.27 5.11 0.12", "O -2.94 5.11 0.12"]}}, "orbital_levels_from_the_vacuum_eV": {"about": "A thin slab's edges differ from a thick crystal's, and may be those of either face. An empty level within 1.2 eV of the vacuum is left out.", "r²SCAN+rVV10": {"clean_slab_over_the_whole_zone": {"highest_filled": -5.9, "lowest_empty": -4.64}, "free_adsorbate": {"highest_filled": -8.32, "lowest_empty": -1.8}, "with_the_adsorbate_on_the_mesh": {"highest_filled": -6.3, "lowest_empty": -5.01, "shares_of_those_on_the_adsorbate": [0.0, 0.01]}}, "HSE06": {"clean_slab_over_the_whole_zone": {"highest_filled": -6.7, "lowest_empty": -4.16}, "free_adsorbate": {"highest_filled": -9.01, "lowest_empty": -1.85}, "with_the_adsorbate_on_the_mesh": {"highest_filled": -7.16, "lowest_empty": -4.59, "shares_of_those_on_the_adsorbate": [0.0, 0.01]}}}, "runs_below": "They are those on the slab with its adsorbate, and any that ran out of memory. The references' had like inputs, and are left out with their warnings. The first steps were stopped after six on purpose, which the DFT code can call a failure.", "run_times": ["relaxations with a learned potential, and not DFT (132 atoms): 27 s on one shared H100.", "search for poses with the learned potential PET-MAD-S 1.6.0 and D3 (132 atoms): 828 s on 16 vCPUs (AMD EPYC).", "r²SCAN+rVV10 first steps from several poses in the DFT code, 3 runs (132 atoms): 258 to 425 s each on 8 vCPUs (AMD EPYC).", "r²SCAN+rVV10 relaxation (132 atoms): 65 s on 8 vCPUs (AMD EPYC).", "r²SCAN+rVV10 forces at displaced structures, for vibrations, in the DFT code (132 atoms): 1,968 s on 8 vCPUs (AMD EPYC).", "r²SCAN+rVV10 single point (132 atoms): 725 s on 8 vCPUs (Intel Xeon).", "run in the DFT code that needed more memory: 120 s on 8 vCPUs (AMD EPYC).", "r²SCAN+rVV10 single point (132 atoms): 88 s on 16 vCPUs (AMD EPYC).", "rev-vdW-DF2 and RPBE single points (132 atoms): 37 s on 8 vCPUs (AMD EPYC).", "HSE06 single point (132 atoms): 13 s on one H200.", "ωB97M-V single point (132 atoms): 19 s on one H200."]}